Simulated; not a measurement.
{"formula": "K2SrAcO4", "space_group": "P2/m", "property": "electric field gradients and quadrupole couplings", "method": {"name": "r²SCAN", "program": "dft", "known_error": "In our tests on 74 crystals, none a known magnet or with a U, 83 quadrupole couplings lay typically 10% from the measured ones, but small ones can be far off, and in four salts with nearly degenerate d orbitals Fe's Mössbauer splittings were mostly 1.6 to 3 times too large."}, "notes": ["The gradients are for atoms at rest. Vzz is the tensor's principal value of largest size. A coupling is the size of eQVzz/h, for the isotope's tabulated quadrupole moment Q (Stone, IAEA, INDC(NDS)-0833, 2021). A site's number counts its element's sites in the structure's order.", "We haven't compared a gradient at Ac with measurement, so the known error doesn't cover it.", "The gradients are those of the magnetic state, whose order, uneven filling of the orbitals or slight distortion can give a site a gradient or an asymmetry that the structure's symmetry forbids. Where it makes a site's atoms differ, the largest is given. An NQR line leaves out the hyperfine field of that order, which would split it.", "The values leave out spin–orbit coupling.", "The remaining notes are on the crystal's structure and ground state.", "r²SCAN can give a metal moments that are too large, or that the real one lacks, and can choose the wrong order."], "caution": "Some of these results are doubtful; see the notes after them.", "values": {"sites": {"K1": {"Vzz_1e21_V_per_m2": 1.83, "asymmetry": 0.79, "Vzz_axis": "at 23° to its shortest bond (to O)", "isotope": "39K", "quadrupole_coupling_size_MHz": 2.67, "highest_NQR_line_MHz": 1.46}, "K2": {"Vzz_1e21_V_per_m2": -2.22, "asymmetry": 0.04, "Vzz_axis": "along c", "isotope": "39K", "quadrupole_coupling_size_MHz": 3.24, "highest_NQR_line_MHz": 1.62}, "Sr": {"Vzz_1e21_V_per_m2": 6.93, "asymmetry": 0.89, "isotope": "87Sr", "quadrupole_coupling_size_MHz": 51.1, "highest_NQR_line_MHz": 7.94}, "Ac": {"Vzz_1e21_V_per_m2": 54.7, "asymmetry": 0.9}, "O1": {"Vzz_1e21_V_per_m2": 10.2, "asymmetry": 0.03, "isotope": "17O", "quadrupole_coupling_size_MHz": 6.32, "highest_NQR_line_MHz": 1.9}, "O2": {"Vzz_1e21_V_per_m2": -0.95, "asymmetry": 0.1, "isotope": "17O", "quadrupole_coupling_size_MHz": 0.591, "highest_NQR_line_MHz": 0.177}}}, "structure": {"cell": {"a": 6.426, "b": 3.817, "c": 6.577, "beta": 107.89}, "sites": [["K", "1a", 0, 0, 0], ["K", "1e", 0.5, 0.5, 0], ["Sr", "1f", 0, 0.5, 0.5], ["Ac", "1g", 0.5, 0, 0.5], ["O", "2m", 0.2481, 0, 0.7035], ["O", "2n", 0.27, 0.5, 0.2958]], "relaxed_in": "r²SCAN", "starting_structure": "a calculated one from the Alexandria database"}, "ground_state": {"method": "r²SCAN", "program": "dft", "energy_above_hull_meV_per_atom": 70, "magnetic_order": "ferromagnetic", "kind_of_order_is_decided_in_this_method": false}, "notes_on_the_results": {"notes": ["At Sr, Ac, O1 and O2, a coarser mesh of k-points may change the gradient by up to a quarter, or by 0.04 × 10²¹ V/m² where it is small.", "Where the asymmetry is near 1, Vzz's sign and axis say little.", "The remaining notes are on the crystal's structure and ground state.", "The magnetic order is undecided, since the lowest states are too close to rank with confidence.", "The crystal's carriers and moments are those of holes in its anions' p bands. A functional without exact exchange spreads such holes too far, and so can a hybrid on the same symmetric structure. A real crystal would probably trap them, on single anions or in bonds between two, and not be a magnetic metal."]}, "run_times": {"this_property": ["r²SCAN single point with electric field gradients, 2 runs (8 atoms, spin-polarised): 79 s (1,170 k-points) and 2.2 min (2,574 k-points) on 16 vCPUs (Intel Xeon)."]}}